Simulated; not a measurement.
{"formula": "La2Ti2O5S2", "space_group": "I4/mmm", "property": "point defect", "of": {"defect": "O vacancy", "site": ["O", "8g", 0, 0.5, 0.0942]}, "method": {"name": "r²SCAN supercell at one k-point, searched from several starting structures in PBEsol, corrected for its size, and set against HSE06's band edges", "program": "VASP 6.6.1, with our DFT code for the band edges and the permittivity, and pydefect 0.10.1 for the correction", "known_error": "Seven anion vacancies' levels were 0.6 eV from measured ones on average; formation energies were 0.5 eV off for Schottky and Frenkel pairs, nearly all in halides, and a like calculation of neutral oxygen vacancies was 0.8 eV off."}, "notes": ["The remaining notes are on the crystal's structure and ground state.", "The gap in r²SCAN is typically 20 to 30% too narrow, by our tests."], "caution": "Some of these results are doubtful; see the notes after them.", "values": {"host_band_gap_eV": 2.07, "stable_charges": [2, 1, 0], "further_charges_may_be_stable": true, "transition_levels": [{"charges": "+2/+1", "above_valence_band_eV": 1.83, "below_conduction_band_eV": 0.24, "kind": "electron localised at the defect"}, {"charges": "+1/0", "above_valence_band_eV": null, "below_conduction_band_eV": null}], "formation_energy_with_fermi_level_at_valence_band_top_eV": {"+2": -1.98, "+1": -0.15, "0": null}, "formation_energy_with_fermi_level_in_mid_gap_eV": 0.09, "growth_for_these_energies": {"favours_the_defect": "most", "chemical_potentials_from_elements_at_0_K_eV": {"O": -4.0}, "in_equilibrium_with": ["the phases into which the crystal would decompose, in its place", "solid TiO₂ from the Materials Project", "solid Ti₅O₉"]}, "opposite_growth": {"chemical_potentials_from_elements_at_0_K_eV": {"O": -2.78}, "in_equilibrium_with": ["the phases into which the crystal would decompose, in its place", "solid TiO₂ from the Materials Project", "solid La₄Ti₃O₈S₄ from the Materials Project", "solid La₂Ti₄O₁₁ (structure by analogy)", "solid LaS₂ from the Materials Project"], "adds_to_formation_energy_eV": 1.23}, "unpaired_electrons": {"+2": 0, "+1": 1}, "capture_of_a_carrier": {"charge_before": 1, "captures": "hole", "zero_phonon_line_eV": 1.83, "relaxation_energy_eV": 0.63, "mean_phonon_energy_meV": 73, "huang_rhys_factor": 8.7, "classical_barrier_to_nonradiative_capture_eV": 0.57, "emission_peak_if_radiative_eV": 1.2, "emission_width_at_300_K_eV": 0.54}}, "structure": {"cell": {"a": 3.895, "c": 23.469}, "sites": [["La", "4e", 0, 0, 0.3356], ["Ti", "4e", 0, 0, 0.0763], ["O", "2a", 0, 0, 0], ["O", "8g", 0, 0.5, 0.0942], ["S", "4e", 0, 0, 0.2019]], "relaxed_in": "r²SCAN", "starting_structure": "a calculated one from the Alexandria database"}, "ground_state": {"method": "r²SCAN", "program": "our DFT code", "energy_above_hull_meV_per_atom": 6, "magnetic_order": "none"}, "notes_on_the_results": {"notes": ["By its imaginary polar vibration the perfect crystal would distort at 0 K, and these numbers are for the undistorted form.", "Charges from +2 to 0 were calculated, in a supercell of 99 atoms whose images lie 11.7 Å apart. There, at one mean-value k-point, away from Γ, VASP relaxed seven defect structures with PBEsol, and then, with r²SCAN, the best at each charge that the defect held. A relaxation stops, often at its first step in the second functional, once it is predicted to gain under 4 meV more in the first or 8 meV in the second, and that gain is counted. One that runs out of steps may have up to 50 meV left. The size correction (after Kumagai and Oba) uses a static permittivity taken as 25 to over 200 by axis. In our DFT code's perturbation theory with r²SCAN a polar vibration is imaginary, at 91i cm⁻¹, so the crystal has no static permittivity of its own, and that vibration is taken as real and very soft. Of two sites it is on the one that is lowest at a charge of +2, by 0.18 eV in PBEsol. Its other charges were started only there, and on another site its levels may differ.", "Aligned by the mean electrostatic potential, HSE06's valence-band top lies 0.36 eV below r²SCAN's, and its conduction-band bottom 0.45 eV above r²SCAN's, whose gap is 1.26 eV with the supercell's settings. Unless it is said below, a deep level stays put while those edges move, so its depth changes by that edge's shift.", "At the level (+2/+1) the electron is localised on a single Ti (one with 4 O and 1 S neighbours). Its energy is taken from the orbital that it fills, in the distorted cell with that orbital empty, since r²SCAN would spread it out, and moves with the conduction-band bottom from r²SCAN to HSE06. The level (+1/0) isn't given: a further electron may well be held like the one before it, but this method can't show how deeply. It isn't known whether the defect can turn negative.", "At a charge of +2, its 2 nearest Ti (at first 1.99 Å away) move about 0.25 Å outwards. At a charge of +1 the defect has the localised electron. 60% of its orbital is on one Ti. The Ti's 4 bonds to O, of 1.80 to 1.96 Å, lengthen by between 0.00 and 0.09 Å, and its bond to S, of 2.78 Å, lengthens by 0.07 Å.", "These energies put the crystal 6 meV per atom above its competing phases of other formulas, which is within the functional's error, so it is taken as level with them, which narrows the chemical potentials' range or fixes them.", "At a charge of +1 the defect can capture a hole from the valence-band top, which frees 1.83 eV. The atoms then move, by 1.7 amu^½ Å in mass-weighted distance, and give 0.63 eV to phonons, so the emission peaks at 1.20 eV. Of that relaxation, 0.25 eV is the correction for the cell's size, mostly for the ions' polarisation beyond it. The motion and its forces are only those within the cell. By the forces that set off that motion, the phonons' mean energy is 73 meV, and so the Huang–Rhys factor is 8.7. That makes the band 0.50 eV wide at half its height in the cold, and 0.54 eV at 300 K. The two states' parabolas cross 0.57 eV up, which is the classical barrier to capture without light. Any error in HSE06's gap passes into these energies. Stiff modes rule the phonons' mean energy, so the Huang–Rhys factor is a lower bound. In our tests in GaN, this method's emission peaks were 0.15 to 0.9 eV too low.", "Whether the perfect crystal traps an electron as deeply isn't known.", "These numbers aren't settled, and are only for information. With the Fermi level at the valence-band top, the formation energy came out at 1.92 eV or less at a charge of 0. A bound isn't a run's energy, but that of the next charge with a weakly bound carrier added.", "O₂ is taken as no richer than at 1000 K and 1 bar, and all else is at 0 K. With the Fermi level less than 0.99 eV above the valence-band top its energy is below zero, so it would form until it had pushed the Fermi level back."]}, "run_times": {"this_property": ["Our DFT code, r²SCAN single point (11 atoms, 49 k-points): 7 s on 4 vCPUs (AMD EPYC).", "Our DFT code, HSE06 single point with band energies (11 atoms, 147 k-points, bands at 2 k-points): 83 s on 16 vCPUs (AMD EPYC).", "Our DFT code, r²SCAN single point with band energies (11 atoms, 144 k-points, bands at 4 k-points): 9 s on 4 vCPUs (AMD EPYC).", "Our DFT code, r²SCAN DFPT Γ-point phonons, permittivity and Born charges with their ground state (11 atoms, 128 k-points, further k-points of its own for the field's response): 36 s on 16 vCPUs (AMD EPYC).", "pydefect, finite-size charge corrections, 8 runs: 3 to 16 s each on 4 vCPUs (AMD EPYC), summing to 44 s.", "Its runs, timed or not, include those on the perfect crystal, and any on an element, but not those behind its hull of competing phases."]}}